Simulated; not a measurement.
{"material": "amorphous SiO₂/largely crystalline HfO₂ with an oxide layer of 75% Li and 25% W", "family": "dipole layers between amorphous silica and largely crystalline hafnia", "design": {"dopant": "Li", "codopant": "W", "share": 25}, "added_cations_1e14_per_cm2": {"Li": 5.44, "W": 1.81}, "method": "Learned potentials made this structure. NEP89 quenched the two films, and PET-MAD relaxed them, and then, with every mass set to 25 u, melted the middle of the stack at 5000 K, held it at 3200 K for 4.5 ps, cooled it to 1400 K in 9 ps and then to 100 K, and relaxed it. r²SCAN at 500 eV (PAW, Γ point, dipole correction) then relaxed it for up to 12 steps, towards 0.12 eV/Å. Atoms tagged 0 stayed where the potentials put them, and those tagged 2 moved as one body. The undoped stacks' and crystalline oxides' values were calculated beforehand in the DFT code, with the same PAW files. A threshold shift is the vacuum step of a blank, which is the same stack with a layer of HfO₂, less this stack's.", "check_against_measurements": "This method missed its check: for six elements, differences between mean shifts were 0.32 V off, where 0.25 was allowed and predicting no change gives 0.44. That supports a large change's direction, and not its size. The other quantities are unchecked. No measured shift was compared for Li. No measured shift was compared for W.", "limits": "There is no silicon channel, gate metal or fixed charge, and the layer was put at the interface by hand. The potentials have no explicit long-range electrostatics. PET-MAD's energies favour large dipoles more than r²SCAN's do, so it probably exaggerates differences between layers. The slab's free faces can set its gap. The melt's height is fixed by an assumed volume for each oxide, which the added thickness mostly repeats.", "note": "This is one small glass. Its step scatters from glass to glass by 0.6 to 1.2 V, depending on the layer, so only the mean of many is a prediction. A state's shares are as the DFT code divides it among the atoms, and another division would give other shares.", "zero_of_the_shifts": "The blank only adds HfO₂ to HfO₂, which should shift nothing, yet its vacuum step lies 0.26 ± 0.05 V from that of the stack with no layer, for an unknown cause. So the zero of these shifts is unsure by about that much, and those from the blank were mostly more negative than the measured ones.", "threshold_shift_of_all_cells_V": {"mean": -0.741, "standard_error": 0.079, "cells": 127, "mean_from_the_stack_with_no_layer": -0.474}, "r2SCAN": {"vacuum_step_hafnia_less_silica_eV": -0.632, "slab_gap_eV": 3.048, "highest_filled_state_shares": {"O": 0.95, "Si": 0.0, "Hf": 0.05, "W": 0.01, "Li": 0.0}, "lowest_empty_state_shares": {"O": 0.39, "Si": 0.01, "Hf": 0.06, "W": 0.53, "Li": 0.01}, "threshold_shift_V": -0.986, "largest_force_left_eV_per_angstrom": 0.114, "dopants": {"Li": {"effective_coordination_number": 2.96, "oxygen_bond_angstrom": 1.963, "share_of_its_oxygens_on_Si": 0.87, "share_of_its_oxygens_on_Hf": 0.33}, "W": {"effective_coordination_number": 4.54, "oxygen_bond_angstrom": 1.849, "share_of_its_oxygens_on_Si": 0.1, "share_of_its_oxygens_on_Hf": 0.9}}, "Si_O_Si_bridges": 39, "oxygens_on_one_Si": 18, "O_O_bonds": 0}, "structure_from_the_learned_potentials": {"cell_angstrom": [10.5, 10.5, 29.0], "elements": "O O O O O O Si Si O Si Si O Si Si O O O Si O O O O O Si O Si O O O O O O Si O O Si Si Si O Si O O O O Si O O O Si O O Si Si Si O Si O O O Si O Si O O O Si O O O Si O O O Hf O Hf O O Hf O O O O O Hf Hf O O O O O O Hf O Hf O O O O Hf O O O O O O Hf Hf Hf Hf O O Hf O O O Hf Hf O O O Hf O O O Hf Hf Hf O Hf O O O Hf Hf O O Hf O O O O O Hf W O Li O O Li O O O O Li W Li Li O Li O", "tags": "01001011010111000000111110000110010111011001010100001110001000111111111121122112221212221211211211112221111212112222212221212222212112111211211111111111111111111", "positions_angstrom": [[6.141, 8.973, 7.731], [0.677, 1.132, 12.472], [9.391, 1.949, 9.491], [10.166, 5.298, 6.685], [0.894, 7.733, 10.33], [6.963, 2.756, 8.844], [8.306, 3.226, 9.701], [8.693, 0.153, 15.51], [1.742, 6.793, 5.913], [4.694, 8.523, 10.716], [8.683, 5.002, 7.291], [8.83, 0.362, 11.484], [6.553, 2.302, 15.258], [3.474, 9.39, 13.501], [5.403, 3.307, 6.886], [3.148, 7.397, 8.09], [1.824, 9.548, 8.414], [3.17, 6.574, 6.685], [3.683, 3.306, 8.864], [4.172, 9.455, 9.481], [6.31, 8.57, 10.894], [9.514, 7.098, 15.166], [8.877, 7.516, 11.127], [3.292, 3.57, 10.478], [4.324, 6.904, 10.565], [0.199, 6.823, 6.436], [8.494, 9.266, 7.007], [4.538, 7.1, 5.957], [6.724, 8.22, 5.436], [2.965, 2.218, 11.376], [3.394, 3.552, 15.836], [7.877, 6.436, 7.07], [0.592, 8.653, 9.001], [2.219, 4.701, 10.741], [10.077, 9.801, 9.485], [9.031, 0.44, 9.901], [10.407, 7.692, 11.693], [2.467, 8.818, 17.46], [7.638, 0.006, 9.246], [7.32, 7.459, 11.608], [4.914, 9.08, 14.233], [3.407, 5.007, 6.937], [8.854, 4.558, 8.865], [0.469, 6.602, 12.71], [5.357, 8.448, 6.374], [6.377, 3.308, 13.965], [4.016, 9.436, 6.716], [1.979, 2.979, 13.701], [8.147, 7.855, 6.225], [7.968, 3.675, 6.606], [6.979, 1.038, 6.898], [7.304, 10.127, 7.719], [1.885, 3.742, 15.17], [5.326, 5.594, 10.378], [7.169, 7.635, 13.169], [4.506, 4.257, 7.853], [0.11, 7.644, 7.838], [5.345, 5.358, 8.766], [3.142, 7.896, 18.688], [3.329, 9.028, 8.165], [9.567, 7.525, 5.457], [6.842, 2.643, 7.234], [7.886, 3.434, 11.216], [8.963, 0.158, 13.884], [3.819, 9.005, 11.953], [9.941, 0.099, 12.623], [4.782, 4.189, 11.035], [2.313, 8.433, 14.06], [6.722, 6.0, 11.088], [2.192, 1.677, 12.742], [0.044, 9.112, 12.454], [3.047, 0.478, 13.425], [10.454, 3.593, 23.562], [1.661, 1.132, 19.478], [1.649, 10.084, 18.128], [10.452, 10.284, 22.037], [5.202, 9.165, 21.749], [7.373, 5.096, 19.955], [5.25, 7.206, 18.924], [5.202, 6.443, 21.55], [5.203, 3.914, 21.74], [6.95, 3.594, 23.56], [5.422, 0.386, 17.878], [8.702, 9.169, 21.744], [3.5, 4.311, 18.038], [6.952, 5.032, 22.03], [10.455, 6.4, 23.502], [10.45, 1.15, 23.514], [2.12, 2.766, 18.385], [1.701, 9.164, 21.745], [10.418, 5.22, 19.737], [3.23, 5.28, 19.845], [1.701, 7.691, 23.134], [3.609, 0.398, 19.903], [0.946, 7.15, 14.79], [8.703, 3.919, 21.748], [4.608, 2.764, 18.876], [3.523, 9.428, 16.47], [8.117, 5.722, 17.566], [7.858, 7.266, 16.178], [5.21, 1.193, 21.553], [8.702, 6.446, 21.547], [3.449, 8.84, 23.564], [6.826, 0.114, 19.988], [1.274, 7.947, 16.776], [8.812, 3.158, 18.05], [7.019, 4.1, 18.288], [1.702, 2.445, 23.138], [8.612, 6.724, 19.403], [5.202, 7.693, 23.137], [8.632, 0.298, 17.993], [4.417, 5.396, 13.667], [10.454, 5.03, 22.031], [3.453, 6.397, 23.506], [1.707, 6.441, 21.548], [10.45, 8.841, 23.561], [3.452, 10.278, 22.036], [10.091, 9.44, 18.041], [6.951, 6.4, 23.505], [6.952, 8.842, 23.562], [8.703, 1.198, 21.553], [0.266, 3.756, 18.098], [1.704, 3.912, 21.744], [0.009, 7.808, 19.422], [3.453, 3.591, 23.561], [3.453, 5.03, 22.031], [8.701, 7.696, 23.132], [5.204, 2.446, 23.135], [3.455, 1.149, 23.505], [8.709, 1.525, 19.456], [1.698, 1.192, 21.556], [6.904, 7.707, 19.733], [8.013, 1.657, 15.645], [6.952, 10.284, 22.038], [5.425, 9.766, 16.141], [10.394, 10.498, 19.895], [1.662, 5.293, 17.803], [8.703, 2.446, 23.139], [5.868, 7.973, 17.174], [6.872, 2.457, 19.549], [6.957, 1.151, 23.513], [0.063, 2.426, 19.629], [5.566, 1.046, 15.198], [1.548, 6.512, 19.426], [5.35, 1.176, 19.462], [6.482, 5.956, 15.254], [7.751, 4.376, 12.788], [5.341, 5.334, 18.346], [8.668, 8.089, 17.78], [2.364, 6.413, 10.119], [1.636, 5.301, 14.722], [6.086, 3.444, 16.414], [10.083, 10.128, 16.098], [4.049, 5.812, 16.357], [5.492, 7.198, 13.853], [5.013, 4.866, 15.211], [6.139, 2.951, 11.947], [1.604, 5.009, 12.562], [0.69, 3.291, 16.144], [7.01, 9.442, 13.631], [7.5, 9.453, 15.588]]}, "structure_after_r2SCAN": {"cell_angstrom": [10.5, 10.5, 29.0], "elements": "O O O O O O Si Si O Si Si O Si Si O O O Si O O O O O Si O Si O O O O O O Si O O Si Si Si O Si O O O O Si O O O Si O O Si Si Si O Si O O O Si O Si O O O Si O O O Si O O O Hf O Hf O O Hf O O O O O Hf Hf O O O O O O Hf O Hf O O O O Hf O O O O O O Hf Hf Hf Hf O O Hf O O O Hf Hf O O O Hf O O O Hf Hf Hf O Hf O O O Hf Hf O O Hf O O O O O Hf W O Li O O Li O O O O Li W Li Li O Li O", "tags": "01001011010111000000111110000110010111011001010100001110001000111111111121122112221212221211211211112221111212112222212221212222212112111211211111111111111111111", "positions_angstrom": [[6.141, 8.973, 7.731], [0.842, 1.236, 12.45], [9.391, 1.949, 9.491], [10.166, 5.298, 6.685], [0.982, 7.776, 10.326], [6.963, 2.756, 8.844], [8.313, 3.223, 9.692], [9.01, 0.393, 15.513], [1.742, 6.793, 5.913], [4.814, 8.563, 10.687], [8.683, 5.002, 7.291], [8.926, 0.397, 11.491], [6.889, 2.545, 15.247], [3.751, 9.541, 13.511], [5.403, 3.307, 6.886], [3.148, 7.397, 8.09], [1.824, 9.548, 8.414], [3.17, 6.574, 6.685], [3.683, 3.306, 8.864], [4.172, 9.455, 9.481], [6.436, 8.582, 10.74], [9.82, 7.366, 15.172], [9.02, 7.534, 11.095], [3.364, 3.618, 10.479], [4.398, 6.954, 10.565], [0.199, 6.823, 6.436], [8.494, 9.266, 7.007], [4.538, 7.1, 5.957], [6.724, 8.22, 5.436], [3.088, 2.265, 11.366], [3.75, 3.782, 15.78], [7.877, 6.436, 7.07], [0.592, 8.653, 9.001], [2.296, 4.753, 10.756], [10.077, 9.801, 9.485], [9.038, 0.441, 9.9], [10.525, 7.768, 11.708], [2.82, 9.087, 17.402], [7.638, 0.006, 9.246], [7.441, 7.523, 11.531], [5.213, 9.316, 14.22], [3.407, 5.007, 6.937], [8.854, 4.558, 8.865], [0.649, 6.721, 12.732], [5.357, 8.448, 6.374], [6.683, 3.542, 13.954], [4.016, 9.436, 6.716], [2.213, 3.081, 13.713], [8.147, 7.855, 6.225], [7.968, 3.675, 6.606], [6.979, 1.038, 6.898], [7.304, 10.127, 7.719], [2.224, 3.914, 15.147], [5.397, 5.645, 10.375], [7.341, 7.822, 13.074], [4.506, 4.257, 7.853], [0.11, 7.644, 7.838], [5.345, 5.358, 8.766], [3.512, 8.19, 18.635], [3.329, 9.028, 8.165], [9.567, 7.525, 5.457], [6.842, 2.643, 7.234], [7.931, 3.447, 11.209], [9.163, 0.355, 13.867], [4.071, 9.116, 11.971], [10.1, 0.21, 12.594], [4.85, 4.246, 11.032], [2.608, 8.555, 14.057], [6.815, 6.06, 11.037], [2.358, 1.768, 12.756], [0.168, 9.208, 12.432], [3.242, 0.597, 13.436], [10.863, 3.911, 23.51], [2.061, 1.407, 19.427], [2.026, 10.364, 18.068], [10.862, 10.601, 21.985], [5.612, 9.483, 21.698], [7.753, 5.388, 19.912], [5.6, 7.445, 18.937], [5.611, 6.761, 21.498], [5.612, 4.232, 21.688], [7.36, 3.912, 23.508], [5.787, 0.7, 17.828], [9.112, 9.486, 21.692], [3.889, 4.597, 17.995], [7.362, 5.35, 21.978], [10.864, 6.717, 23.45], [10.86, 1.468, 23.462], [2.536, 3.065, 18.393], [2.111, 9.482, 21.693], [10.826, 5.512, 19.712], [3.676, 5.637, 19.779], [2.111, 8.009, 23.082], [4.013, 0.69, 19.857], [1.242, 7.311, 14.788], [9.113, 4.236, 21.696], [5.031, 3.076, 18.848], [3.85, 9.709, 16.4], [8.527, 5.994, 17.544], [8.169, 7.537, 16.207], [5.619, 1.51, 21.501], [9.112, 6.764, 21.496], [3.859, 9.157, 23.512], [7.234, 0.407, 19.924], [1.624, 8.187, 16.756], [9.205, 3.442, 18.027], [7.41, 4.386, 18.255], [2.112, 2.762, 23.087], [8.993, 7.026, 19.368], [5.611, 8.01, 23.085], [9.044, 0.604, 17.894], [4.809, 5.638, 13.615], [10.864, 5.348, 21.979], [3.862, 6.715, 23.454], [2.116, 6.759, 21.496], [10.86, 9.159, 23.509], [3.862, 10.596, 21.984], [10.474, 9.716, 17.971], [7.361, 6.718, 23.453], [7.362, 9.16, 23.511], [9.113, 1.516, 21.501], [0.656, 4.037, 18.097], [2.114, 4.229, 21.692], [0.401, 8.097, 19.374], [3.863, 3.909, 23.509], [3.863, 5.347, 21.979], [9.111, 8.014, 23.08], [5.613, 2.764, 23.083], [3.864, 1.467, 23.453], [9.115, 1.803, 19.394], [2.108, 1.509, 21.504], [7.273, 7.976, 19.684], [8.355, 1.916, 15.622], [7.362, 10.602, 21.986], [5.755, 10.022, 16.124], [10.781, 10.786, 19.834], [2.056, 5.571, 17.767], [9.112, 2.763, 23.087], [6.202, 8.237, 17.166], [7.28, 2.742, 19.513], [7.366, 1.469, 23.461], [0.465, 2.701, 19.596], [5.902, 1.295, 15.161], [1.934, 6.813, 19.376], [5.758, 1.48, 19.422], [6.821, 6.204, 15.267], [8.063, 4.342, 12.804], [5.741, 5.618, 18.247], [9.02, 8.391, 17.772], [2.45, 6.475, 10.174], [1.938, 5.457, 14.666], [6.442, 3.697, 16.39], [10.437, 10.349, 16.006], [4.369, 6.08, 16.273], [5.738, 7.457, 13.873], [5.367, 5.11, 15.177], [6.21, 3.145, 12.03], [1.736, 5.129, 12.574], [1.059, 3.492, 16.167], [7.345, 9.628, 13.595], [7.819, 9.689, 15.599]]}, "run_times": ["melt and quench of 2 cells with the learned potential PET-MAD, 64 runs (161 atoms): 2,930 to 5,419 s each on 4 vCPUs (AMD EPYC, Intel Xeon).", "r²SCAN relaxation, 127 runs (161 atoms): 95 to 744 s each on 16 vCPUs (AMD EPYC, Intel Xeon).", "HSE06 single point, 4 runs (161 atoms): 447 to 603 s each on 16 vCPUs (AMD EPYC, Intel Xeon)."]}